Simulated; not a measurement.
{"formula": "Sr4N2AtBr", "space_group": "R-3m", "property": "refractive index and optical absorption", "method": {"name": "r²SCAN with spin–orbit coupling, by independent particles, with the shift that would give HSE06's gap without the coupling, and without excitons, local fields or phonons", "program": "dft", "known_error": "In our tests it missed 15 measured gaps of compounds of Tl, Pb or Bi by 0.4 eV on average, mostly too low, and eight refractive indices were 4% too high."}, "notes": ["Each transition is smeared by 0.1 eV, which limits how well an onset is placed.", "The remaining notes are on the crystal's structure and ground state.", "Nearly all the compounds of At from which the hull is built are copies of like elements' compounds, so a missing competing phase is likelier than usual.", "Spin–orbit coupling, left out unless a result names it, is strong in At. In our r²SCAN tests it raised four astatides' formation energies by 0.2 eV per At atom, lowered KAtF₄'s by as much, and narrowed the astatides' gaps by up to 0.9 eV.", "The gap in r²SCAN+rVV10 is typically 20 to 30% too narrow, by our tests.", "With spin–orbit coupling a gap in r²SCAN+rVV10 is usually too narrow, so it needn't be nearer the real one than the gap without."], "structure": {"cell": {"a": 3.975, "c": 45.403}, "sites": [["Sr", "6c", 0, 0, 0.1163], ["Sr", "6c", 0, 0, 0.3916], ["N", "6c", 0, 0, 0.246], ["At", "3a", 0, 0, 0], ["Br", "3b", 0, 0, 0.5]], "relaxed_in": "r²SCAN+rVV10", "starting_structure": "a guess, made by putting other elements into another crystal's structure, with its cell estimated from like compounds, by learned potentials and a fit to DFT's volumes"}, "values": {"refractive_index_at_long_wavelengths": 2.23, "electronic_permittivity": 4.99, "refractive_index_at_589_nm": 2.4, "refractive_index_at_589_nm_by_polarisation": {"across c": 2.38, "along c": 2.42}, "birefringence_at_long_wavelengths": 0.042, "birefringence_at_589_nm": 0.04, "abbe_number": null, "onset_of_direct_absorption_at_1_per_μm_eV": 2.73, "onset_above_band_gap_eV": 0.52, "onset_of_direct_absorption_at_10_per_μm_eV": 3.4, "direct_absorption_at_589_nm_per_μm": 0, "efficiency_of_an_ideal_solar_cell_0.5_μm_thick_by_direct_absorption_percent": 9.7}, "ground_state": {"method": "r²SCAN+rVV10", "program": "dft", "energy_above_hull_meV_per_atom": 4, "magnetic_order": "none"}, "notes_on_the_results": {"notes": ["Every transition is moved up by 0.48 eV, which without the coupling would make the least direct gap 2.76 eV, as in HSE06. The coupling narrows r²SCAN's least direct gap by 0.50 eV, to 1.78 eV, which the shift makes 2.25 eV. It narrows r²SCAN's band gap by 0.47 eV, and the same change turns the 2.68 eV in HSE06 into 2.21 eV.", "Direct absorption that is under 1 per μm, but can still matter in a thick piece, begins at the least direct gap of 2.25 eV.", "Some polarisation reaches 1 per μm at 2.69 eV, and at 2.78 eV all of them do, a spread of 0.09 eV. By axis, it is first reached at 2.69 eV across c and 2.78 eV along c.", "Up to 9 eV, the mean ε₂, smoothed by 0.1 eV, has peaks of 6.1 at 4.1 eV, 4.7 at 6.5 eV, 5.1 at 7.1 eV and 4.9 at 8.1 eV.", "The mean index rises by 0.1630 from 656 to 486 nm, for an Abbe number of 8.6, which doesn't count, since the crystal absorbs at or near those wavelengths.", "Sunlight (AM1.5G) offers 10.5 mA/cm² above the band gap of 2.21 eV, of which a film 500 nm thick on a mirror, with no reflection at its front, absorbs 5.6. With only the radiative loss of a perfect absorber with that gap, a film's efficiency would be 9.7%.", "Without the coupling, by the same functional and shift, absorption would reach 1 per μm at 2.78 eV, which is 0.10 eV above its band gap of 2.68 eV; the index at 589 nm would be 2.37; the Abbe number would be 8.8; a film's efficiency would be 7.1%.", "HSE06's own gap with the coupling is 1.94 eV, where this spectrum takes 2.21."]}, "run_times": {"this_property": ["r²SCAN single point, 2 runs (8 atoms): 8 s (200 k-points) and 9 s (49 k-points) on 4 vCPUs (Intel Xeon).", "r²SCAN single point with band energies, 3 runs (8 atoms, 49 k-points): from 6 s (bands at 19 k-points) to 10 s (bands at 51 k-points) on 4 vCPUs (Intel Xeon), summing to 23 s.", "HSE06 single point with band energies (8 atoms, 49 k-points, bands at 3 k-points): 25 s on 16 vCPUs (Intel Xeon).", "r²SCAN+SOC single point with band energies (8 atoms, 49 k-points, with a search for the band edges over many further k-points): 27 s on 16 vCPUs (AMD EPYC).", "r²SCAN+SOC single point with independent-particle optics (8 atoms, 121 k-points, 7,744-point k-mesh for the optics, 116 empty bands): 23 min on 32 vCPUs (Intel Xeon).", "r²SCAN single point with independent-particle optics (8 atoms, 121 k-points, 7,744-point k-mesh for the optics, 58 empty bands): 3.8 min on 16 vCPUs (Intel Xeon).", "r²SCAN single point with independent-particle optics (8 atoms, 100 k-points, 58 empty bands, k·p interpolation between the k-points): 3.6 min on 4 vCPUs (Intel Xeon).", "Together these used 14 vCPU-hours."]}}